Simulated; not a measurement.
{"series": "The ions of SnMe₄₋ₙ(vinyl)ₙ, in the gas", "what_changes": "the number of Me ligands that vinyl replaces, n", "about": "These values are gathered from the members' own records, and the series may have further members that aren't given here. A pair of members is compared in the methods that have both. The methods disagree on it if two put it in opposite orders, each by more than any stated margin, and it's otherwise too close to tell if one is within that margin. Signs are counted likewise. A percentage is null where the mean size is within the margin. Agreement between methods doesn't show that they're right.", "quantities": [{"quantity": "the vertical ionisation energy, in eV", "methods_and_checks": ["Single points in PySCF, in a triple-zeta basis with diffuse functions (quadruple zeta for CCSD(T)), on ωB97X-D3(BJ) structures, with a shared spin–orbit shift and, unless the value is vertical, zero-point energy. A member may never have been made. The check that follows covers only the members that are marked as within it. On 58 measured vertical ionisation energies of main-group molecules (all closed-shell, and mostly halides, hydrides and organics), ωB97M-V is off by a mean of 0.14 eV (1.3%), which passes the limit of 3% that was set beforehand, as do its trends."], "members": [{"member": "SnMe4", "ωB97M-V": 9.66, "PBE0-D3(BJ)": 9.36, "r²SCAN-D4": 9.16, "B2GP-PLYP-D3(BJ)": 9.57, "CCSD(T)": 9.71}, {"member": "SnMe3(vinyl)", "ωB97M-V": 9.44, "PBE0-D3(BJ)": 9.05, "r²SCAN-D4": 8.85, "B2GP-PLYP-D3(BJ)": 9.47, "CCSD(T)": 9.52}, {"member": "Sn(vinyl)4", "note": "In B2GP-PLYP-D3(BJ), Sn(vinyl)4⁺ at the neutral's structure slid away from the electronic state that it started in.", "ωB97M-V": 9.41, "PBE0-D3(BJ)": 8.96, "r²SCAN-D4": 8.68, "B2GP-PLYP-D3(BJ)": 9.54}], "agreement": {"margin": 0.05, "all methods": {"on_each_member's_sign": {"agree": 3, "disagree": 0}, "on_each_pair's_order": {"agree": 1, "disagree": 1, "too_close_to_tell": 1}}, "PBE0-D3(BJ) against ωB97M-V": {"on_each_member's_sign": {"agree": 3, "disagree": 0}, "on_each_pair's_order": {"agree": 2, "disagree": 0, "too_close_to_tell": 1}, "mean_difference": -0.38, "mean_absolute_difference_as_percent_of_the_mean_size": 4.0, "mean_absolute_difference_in_changes_between_members_as_percent_of_their_mean_size": 60.0}, "r²SCAN-D4 against ωB97M-V": {"on_each_member's_sign": {"agree": 3, "disagree": 0}, "on_each_pair's_order": {"agree": 2, "disagree": 0, "too_close_to_tell": 1}, "mean_difference": -0.607, "mean_absolute_difference_as_percent_of_the_mean_size": 6.4, "mean_absolute_difference_in_changes_between_members_as_percent_of_their_mean_size": 92.0}, "B2GP-PLYP-D3(BJ) against ωB97M-V": {"on_each_member's_sign": {"agree": 3, "disagree": 0}, "on_each_pair's_order": {"agree": 1, "disagree": 0, "too_close_to_tell": 2}, "mean_difference": 0.0233, "mean_absolute_difference_as_percent_of_the_mean_size": 0.9, "mean_absolute_difference_in_changes_between_members_as_percent_of_their_mean_size": 88.0}, "CCSD(T) against ωB97M-V": {"on_each_member's_sign": {"agree": 2, "disagree": 0}, "on_each_pair's_order": {"agree": 1, "disagree": 0}, "mean_difference": 0.065, "mean_absolute_difference_as_percent_of_the_mean_size": 0.7, "mean_absolute_difference_in_changes_between_members_as_percent_of_their_mean_size": 13.6}}}, {"quantity": "the adiabatic ionisation energy, in eV", "methods_and_checks": ["Single points in PySCF, in a triple-zeta basis with diffuse functions (quadruple zeta for CCSD(T)), on ωB97X-D3(BJ) structures, with a shared spin–orbit shift and, unless the value is vertical, zero-point energy. A member may never have been made. Each ion has the lowest form that any start reached. Other isomers weren't searched for, and may lie lower. The check that follows covers only the members that are marked as within it. On 34 measured adiabatic ionisation energies of main-group molecules (mostly small hydrides, halides and alkyls, and none of Ga, In, Sn or Zn), ωB97M-V is off by a mean of 0.16 eV (1.6%), which passes the limit of 3% that was set beforehand, as do its trends."], "members": [{"member": "SnMe4", "ωB97M-V": 8.62, "PBE0-D3(BJ)": 8.49, "r²SCAN-D4": 8.38, "B2GP-PLYP-D3(BJ)": 8.56, "CCSD(T)": 8.7}, {"member": "SnMe3(vinyl)", "ωB97M-V": 8.57, "PBE0-D3(BJ)": 8.41, "r²SCAN-D4": 8.29, "B2GP-PLYP-D3(BJ)": 8.49, "CCSD(T)": 8.65}, {"member": "Sn(vinyl)4", "ωB97M-V": 8.58, "PBE0-D3(BJ)": 8.34, "r²SCAN-D4": 8.19, "B2GP-PLYP-D3(BJ)": 8.54}], "agreement": {"margin": 0.05, "all methods": {"on_each_member's_sign": {"agree": 3, "disagree": 0}, "on_each_pair's_order": {"agree": 0, "disagree": 0, "too_close_to_tell": 3}}, "PBE0-D3(BJ) against ωB97M-V": {"on_each_member's_sign": {"agree": 3, "disagree": 0}, "on_each_pair's_order": {"agree": 0, "disagree": 0, "too_close_to_tell": 3}, "mean_difference": -0.177, "mean_absolute_difference_as_percent_of_the_mean_size": 2.1, "mean_absolute_difference_in_changes_between_members_as_percent_of_their_mean_size": null}, "r²SCAN-D4 against ωB97M-V": {"on_each_member's_sign": {"agree": 3, "disagree": 0}, "on_each_pair's_order": {"agree": 0, "disagree": 0, "too_close_to_tell": 3}, "mean_difference": -0.303, "mean_absolute_difference_as_percent_of_the_mean_size": 3.5, "mean_absolute_difference_in_changes_between_members_as_percent_of_their_mean_size": null}, "B2GP-PLYP-D3(BJ) against ωB97M-V": {"on_each_member's_sign": {"agree": 3, "disagree": 0}, "on_each_pair's_order": {"agree": 0, "disagree": 0, "too_close_to_tell": 3}, "mean_difference": -0.06, "mean_absolute_difference_as_percent_of_the_mean_size": 0.7, "mean_absolute_difference_in_changes_between_members_as_percent_of_their_mean_size": null}, "CCSD(T) against ωB97M-V": {"on_each_member's_sign": {"agree": 2, "disagree": 0}, "on_each_pair's_order": {"agree": 0, "disagree": 0, "too_close_to_tell": 1}, "mean_difference": 0.08, "mean_absolute_difference_as_percent_of_the_mean_size": 0.9, "mean_absolute_difference_in_changes_between_members_as_percent_of_their_mean_size": null}}}, {"quantity": "the peak of the total cross section for ionisation by electrons, in Å²", "methods_and_checks": ["The binary-encounter-Bethe (BEB) model, on PySCF's Hartree–Fock orbitals with its threshold moved to DFT's ionisation energy, or on G₀W₀'s levels from ωB97X-D3(BJ). Both have core potentials beyond Ne. On 13 measured peak cross sections of main-group molecules (etchants, CO2 and halides of Si, Ga, Ge and Sn), BEB on Hartree–Fock's levels is off by a mean of 1.54 Å² (20.6%), and it misses the limits that were set beforehand (20% in values, 50% in their differences, and 85% of those with the right sign). On those 13, BEB on G₀W₀'s levels is off by 22.7%, and misses the limits too. On 7 more (alcohols, oxides of nitrogen and C2H2), which are too few to judge, the two are off by 12.5% and 20.6%, or 16.1% and 19.5% with a rough value for SiMe4."], "members": [{"member": "SnMe4", "BEB on Hartree–Fock's levels": 16.5, "BEB on G₀W₀'s levels": 17.5}, {"member": "SnMe3(vinyl)", "BEB on Hartree–Fock's levels": 17.7, "BEB on G₀W₀'s levels": 19.5}, {"member": "Sn(vinyl)4", "BEB on Hartree–Fock's levels": 23.6, "BEB on G₀W₀'s levels": 25.5}], "agreement": {"BEB on G₀W₀'s levels against BEB on Hartree–Fock's levels": {"on_each_member's_sign": {"agree": 3, "disagree": 0}, "on_each_pair's_order": {"agree": 3, "disagree": 0}, "mean_difference": 1.57, "mean_absolute_difference_as_percent_of_the_mean_size": 8.1, "mean_absolute_difference_in_changes_between_members_as_percent_of_their_mean_size": 12.7}}}, {"quantity": "the mean static electronic polarisability, in Å³", "methods_and_checks": ["ωB97M-V without its VV10 term, in PySCF, with all electrons in x2c-TZVPPall and diffuse functions. The polarisability is the electronic part alone, from the dipole in small static fields. The check that follows covers only the members that are marked as within it. On 16 measured polarisabilities (of hydrides, halides, three metallocenes and OsO4), ωB97M-V is off by a mean of 0.31 Å³ (3.6%), which passes the limit of 6% that was set beforehand, as do its trends."], "members": [{"member": "SnMe4", "ωB97M-V": 13.8}, {"member": "SnMe3(vinyl)", "ωB97M-V": 15.5}, {"member": "Sn(vinyl)4", "ωB97M-V": 20.5}]}]}